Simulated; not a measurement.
{"material": "amorphous Sr₀.₆Zn₀.₄O₁ on monolayer MoSe₂", "family": "amorphous insulators on monolayer channels", "design": {"channel": "MoSe2", "host": "Sr", "guest": "Zn", "share": 0.4, "nitrogen": 0}, "what": "one periodic stack of amorphous Sr₀.₆Zn₀.₄O₁ and monolayer MoSe₂, with two interfaces", "formula": "Mo12Sr40Zn27H8O71Se24", "method": "A stack is periodic, with one perfect trigonal prismatic sheet of 12 formula units between the two faces of a film of the insulator. The film was melted and quenched alone by the learned potential PET-MAD, with every mass set to 25 u, and four hydrogens on each face, which extra anions balance (two H₂O in an oxide). Restraints kept it within 21 Å, the anions apart, and each hydrogen on an anion near its face. That potential, with D3's dispersion, laid the sheet on the film and set the stack's height. Then r²SCAN+rVV10 relaxed its atoms for up to about eight steps at Γ, and r²SCAN at one other k-point lined up the sheet and the film's middle by the potentials at their atoms. The insulator's edges are medians over 6 cells of the glass alone, which PET-MAD quenched and r²SCAN relaxed. They are from PBE0 with 1/ε∞ of exact exchange, in one snapshot of PET-MAD's zero-point and 300 K vibrations. The sheet is cut from the 2H crystal, as r²SCAN+rVV10 relaxes that. Its edges are the free sheet's in HSE06, each moved as spin–orbit coupling moves r²SCAN's. The code is our DFT code, but for the crystal, the spin–orbit shifts and the glass's ε∞, which are VASP's.", "check_against_measurements": {"summary": "This method failed its check, against 20 barriers for holes by photoemission on MoS₂ and WS₂ of one or more layers. A change of insulator was 1.31 eV off (root mean square), where 0.5 was allowed and predicting no change gives 1.28. The values were 1.0 eV off, and the worst, one each of TiO₂ and ZnO, 2.5 eV. Three changes of channel on silica were 0.95 eV off, against 0.57. Six conduction edges by internal photoemission were from 0.4 eV too low to 1.4 eV too high. These figures are from before hydrogen was tethered to the anions in the melt. The channel's gap, which the barrier for electrons subtracts, is unchecked, as are the density, the permittivity and the bonds.", "properties": {}}, "caveats": ["The barriers rest on the dipoles of the film's faces, which the potential and the assumed amount of hydrogen set, and the standard errors leave that out. The potential feels no long-range field, and nothing keeps a film unpolarised. So a stack's barriers are for the film's middle, between faces whose own can differ by 2 eV. An insulator that is grown on a sheet may meet it quite differently, and its screening of the sheet's gap isn't included.", "A stack has a gap if r²SCAN gives it over 0.3 eV at its one k-point. The others are averaged in, and the mean is unsound if they are the majority.", "By our own rule, a cell is partly crystallised if its cations' strongest Bragg peak is over half a perfect crystal's. Glassy ones have 0.15 to 0.4 of it, and some lie between.", "The hybrid's gaps of these glasses can miss those of real films by about 2 eV either way. Silica's is 9.9 eV against a measured 8.9 (Afanas'ev and Stesmans, 2000).", "The quick quench leaves defects in some films, such as molecules of water, or silicon with under four anions."], "this_stack": {"electron_barrier_ev": null, "hole_barrier_ev": null, "r2scan_gap_at_one_k_point_ev": 0.118}, "mean_of_all_stacks": {"electron_barrier_ev": null, "hole_barrier_ev": null, "percent_with_a_gap": 25.0}, "partly_crystallised": false, "strongest_bragg_peak_of_the_cations": 0.218, "closest_pair_across_without_hydrogen": {"atoms": "Se–O", "angstrom": 3.17}, "hydrogens_on_no_anion": 0, "oxygens_with_two_or_more_hydrogens": 0, "quench_ps": 15.0, "structure_from_learned_potential": {"lattice_angstrom": [[11.46, 0.0, 0.0], [-5.73, 9.924, 0.0], [0.0, 0.0, 27.284]], "sites_fractional": [["Mo", 0.1879, 0.7014, 0.0533], ["Se", 0.8545, 0.3695, 0.9922], ["Se", 0.8539, 0.3681, 0.1136], ["Mo", 0.3549, 0.0357, 0.053], ["Se", 0.0206, 0.7017, 0.9929], ["Se", 0.0204, 0.7021, 0.1135], ["Mo", 0.187, 0.2027, 0.0538], ["Se", 0.8533, 0.8678, 0.9924], ["Se", 0.8558, 0.8716, 0.1144], ["Mo", 0.3533, 0.535, 0.0541], ["Se", 0.0211, 0.2022, 0.9926], ["Se", 0.0191, 0.202, 0.1138], ["Mo", 0.5221, 0.8728, 0.0534], ["Se", 0.1887, 0.5355, 0.9923], ["Se", 0.1864, 0.5351, 0.1142], ["Mo", 0.5193, 0.3675, 0.0542], ["Se", 0.1869, 0.0358, 0.993], ["Se", 0.1874, 0.0348, 0.1135], ["Mo", 0.6897, 0.7043, 0.0545], ["Se", 0.3541, 0.3688, 0.9932], ["Se", 0.3529, 0.368, 0.1147], ["Mo", 0.8531, 0.0353, 0.053], ["Se", 0.5227, 0.7045, 0.9953], ["Se", 0.522, 0.7059, 0.113], ["Mo", 0.6882, 0.2017, 0.0527], ["Se", 0.354, 0.8685, 0.9922], ["Se", 0.3534, 0.8692, 0.1141], ["Mo", 0.8533, 0.5345, 0.0535], ["Se", 0.521, 0.2032, 0.9924], ["Se", 0.5226, 0.2012, 0.1131], ["Mo", 0.0196, 0.8687, 0.0532], ["Se", 0.6839, 0.5352, 0.9947], ["Se", 0.687, 0.535, 0.1145], ["Mo", 0.0213, 0.3695, 0.0531], ["Se", 0.688, 0.0356, 0.9918], ["Se", 0.6882, 0.037, 0.1142], ["Sr", 0.1728, 0.1275, 0.87], ["Zn", 0.3915, 0.0142, 0.7702], ["Sr", 0.7993, 0.3894, 0.3695], ["O", 0.8722, 0.7941, 0.2474], ["Sr", 0.9541, 0.221, 0.2465], ["Sr", 0.8644, 0.7264, 0.3392], ["Sr", 0.7603, 0.607, 0.4668], ["Zn", 0.1965, 0.5125, 0.5514], ["O", 0.7179, 0.0364, 0.2351], ["Zn", 0.6307, 0.0445, 0.4976], ["O", 0.5709, 0.1804, 0.7628], ["O", 0.2999, 0.004, 0.4116], ["Sr", 0.5267, 0.6324, 0.3739], ["Sr", 0.8873, 0.1825, 0.5803], ["Zn", 0.7664, 0.5097, 0.6433], ["O", 0.5245, 0.2305, 0.3543], ["O", 0.9503, 0.5963, 0.6648], ["Zn", 0.1434, 0.9366, 0.7678], ["O", 0.8712, 0.8449, 0.5153], ["Sr", 0.4864, 0.2553, 0.4416], ["Zn", 0.6678, 0.0947, 0.7779], ["Sr", 0.1808, 0.4057, 0.3673], ["O", 0.1926, 0.3481, 0.58], ["O", 0.8587, 0.3687, 0.2431], ["O", 0.2743, 0.3272, 0.7094], ["O", 0.603, 0.8039, 0.3136], ["O", 0.9632, 0.0892, 0.8401], ["O", 0.7866, 0.0455, 0.7521], ["O", 0.3797, 0.6262, 0.6797], ["O", 0.4157, 0.8573, 0.7724], ["O", 0.1322, 0.6677, 0.2271], ["Sr", 0.1746, 0.1236, 0.6596], ["Sr", 0.1172, 0.2794, 0.4863], ["O", 0.3906, 0.222, 0.6092], ["O", 0.0951, 0.7427, 0.7679], ["Sr", 0.0848, 0.9385, 0.4586], ["O", 0.5826, 0.6929, 0.4633], ["O", 0.1562, 0.0961, 0.5296], ["O", 0.0959, 0.8731, 0.6116], ["Zn", 0.9872, 0.9684, 0.2766], ["Sr", 0.4585, 0.4656, 0.6419], ["O", 0.6596, 0.9202, 0.6567], ["O", 0.9312, 0.9917, 0.6249], ["O", 0.7302, 0.5067, 0.7862], ["O", 0.6685, 0.9411, 0.5483], ["Sr", 0.1641, 0.7791, 0.3594], ["Sr", 0.6652, 0.6215, 0.8464], ["O", 0.2014, 0.3456, 0.8314], ["O", 0.2838, 0.0702, 0.8096], ["O", 0.1205, 0.1749, 0.4127], ["O", 0.813, 0.558, 0.891], ["Zn", 0.0234, 0.5026, 0.2756], ["Sr", 0.4962, 0.0012, 0.3656], ["Sr", 0.6765, 0.8078, 0.227], ["Zn", 0.3967, 0.719, 0.6146], ["Zn", 0.5966, 0.9912, 0.6051], ["O", 0.13, 0.1397, 0.239], ["O", 0.9174, 0.0569, 0.3155], ["O", 0.6974, 0.6837, 0.6851], ["Zn", 0.3228, 0.5044, 0.737], ["Sr", 0.4305, 0.3017, 0.7735], ["O", 0.507, 0.9055, 0.4475], ["Zn", 0.3562, 0.5167, 0.8374], ["Zn", 0.4099, 0.7141, 0.4509], ["Sr", 0.2529, 0.1374, 0.3515], ["O", 0.4804, 0.6325, 0.5791], ["O", 0.3055, 0.6536, 0.3871], ["Zn", 0.2395, 0.6919, 0.7786], ["O", 0.4443, 0.6025, 0.221], ["O", 0.0057, 0.9771, 0.7452], ["O", 0.6825, 0.1861, 0.6031], ["O", 0.6173, 0.4351, 0.2653], ["O", 0.2866, 0.5474, 0.4872], ["O", 0.4432, 0.3788, 0.5086], ["O", 0.8297, 0.1449, 0.4853], ["O", 0.0996, 0.9224, 0.3175], ["Sr", 0.3454, 0.6833, 0.2841], ["Sr", 0.2126, 0.9129, 0.2426], ["O", 0.4765, 0.6201, 0.8898], ["Zn", 0.0093, 0.9536, 0.5678], ["O", 0.7541, 0.5566, 0.5781], ["O", 0.1449, 0.4391, 0.2858], ["Sr", 0.4861, 0.8337, 0.8564], ["O", 0.0012, 0.4363, 0.5273], ["Sr", 0.1392, 0.4454, 0.6569], ["Sr", 0.5248, 0.1613, 0.6702], ["Sr", 0.1029, 0.6, 0.456], ["O", 0.395, 0.1494, 0.2252], ["Sr", 0.6275, 0.2008, 0.2619], ["O", 0.3466, 0.8863, 0.2994], ["O", 0.7296, 0.3776, 0.4653], ["Sr", 0.7019, 0.3285, 0.85], ["O", 0.2469, 0.6333, 0.8463], ["Sr", 0.0443, 0.2241, 0.7591], ["O", 0.6535, 0.0829, 0.852], ["Zn", 0.7095, 0.8505, 0.4991], ["Sr", 0.8333, 0.5648, 0.2305], ["O", 0.6135, 0.401, 0.6839], ["Sr", 0.0085, 0.6496, 0.572], ["Zn", 0.1018, 0.439, 0.8332], ["O", 0.4927, 0.3573, 0.8607], ["O", 0.7264, 0.1452, 0.342], ["Zn", 0.4554, 0.5519, 0.5154], ["Zn", 0.7234, 0.9973, 0.304], ["Sr", 0.9204, 0.4937, 0.7455], ["Zn", 0.3029, 0.2651, 0.5568], ["Sr", 0.6193, 0.3177, 0.5517], ["Zn", 0.8641, 0.9393, 0.7905], ["O", 0.9567, 0.5909, 0.3173], ["Zn", 0.6774, 0.5556, 0.7305], ["O", 0.4769, 0.5596, 0.7804], ["Sr", 0.2185, 0.7875, 0.6752], ["Zn", 0.7947, 0.0513, 0.8556], ["O", 0.9823, 0.3713, 0.4153], ["Sr", 0.3085, 0.9886, 0.5671], ["Zn", 0.5568, 0.4048, 0.3324], ["Sr", 0.0424, 0.6733, 0.8588], ["O", 0.4107, 0.9003, 0.6231], ["O", 0.3809, 0.4025, 0.3353], ["O", 0.9718, 0.7131, 0.4211], ["O", 0.1987, 0.6313, 0.6012], ["O", 0.96, 0.2357, 0.674], ["Zn", 0.3565, 0.9351, 0.4665], ["Zn", 0.8259, 0.0566, 0.679], ["O", 0.6724, 0.5382, 0.3819], ["Zn", 0.8644, 0.3282, 0.476], ["Sr", 0.7122, 0.7812, 0.6013], ["Sr", 0.8826, 0.1219, 0.3967], ["Sr", 0.9394, 0.8107, 0.6813], ["O", 0.151, 0.5065, 0.7485], ["O", 0.2858, 0.0128, 0.7083], ["O", 0.4936, 0.0997, 0.504], ["O", 0.699, 0.8445, 0.8266], ["Sr", 0.5759, 0.7911, 0.7295], ["O", 0.9349, 0.4228, 0.8286], ["O", 0.1952, 0.8163, 0.5024], ["O", 0.0459, 0.8799, 0.8803], ["Sr", 0.3834, 0.3688, 0.2461], ["H", 0.3981, 0.5931, 0.1907], ["H", 0.1562, 0.1206, 0.2079], ["H", 0.1366, 0.6274, 0.1967], ["H", 0.4165, 0.1602, 0.1909], ["H", 0.4283, 0.5864, 0.92], ["H", 0.4715, 0.365, 0.8941], ["H", 0.812, 0.5627, 0.9261], ["H", 0.9676, 0.8602, 0.8994]]}, "structure_after_r2scan": {"lattice_angstrom": [[11.46, 0.0, 0.0], [-5.73, 9.924, 0.0], [0.0, 0.0, 27.284]], "sites_fractional": [["Mo", 0.2103, 0.7555, 0.0534], ["Se", 0.8791, 0.4211, 0.9939], ["Se", 0.8777, 0.4224, 0.1151], ["Mo", 0.3772, 0.0891, 0.053], ["Se", 0.0432, 0.7542, 0.9921], ["Se", 0.0442, 0.7566, 0.1145], ["Mo", 0.209, 0.2542, 0.0535], ["Se", 0.8762, 0.9232, 0.9923], ["Se", 0.878, 0.9236, 0.1151], ["Mo", 0.3778, 0.5888, 0.0533], ["Se", 0.0427, 0.2555, 0.9928], ["Se", 0.0435, 0.2551, 0.1151], ["Mo", 0.5454, 0.9261, 0.0537], ["Se", 0.2106, 0.5885, 0.9925], ["Se", 0.2123, 0.5899, 0.1142], ["Mo", 0.5436, 0.4224, 0.0536], ["Se", 0.2095, 0.0881, 0.9923], ["Se", 0.2091, 0.087, 0.1138], ["Mo", 0.7114, 0.7581, 0.0539], ["Se", 0.3762, 0.4205, 0.9928], ["Se", 0.376, 0.4202, 0.1142], ["Mo", 0.8756, 0.0891, 0.054], ["Se", 0.545, 0.7588, 0.9929], ["Se", 0.5441, 0.7588, 0.1137], ["Mo", 0.7114, 0.2546, 0.0538], ["Se", 0.3772, 0.9223, 0.9923], ["Se", 0.3768, 0.9235, 0.1146], ["Mo", 0.8774, 0.5896, 0.0538], ["Se", 0.5456, 0.2566, 0.9925], ["Se", 0.5443, 0.2555, 0.1142], ["Mo", 0.0422, 0.9208, 0.0529], ["Se", 0.7095, 0.5909, 0.9934], ["Se", 0.7097, 0.5895, 0.1148], ["Mo", 0.0452, 0.4225, 0.0542], ["Se", 0.7114, 0.0899, 0.9922], ["Se", 0.7105, 0.0894, 0.1161], ["Sr", 0.1626, 0.1022, 0.8673], ["Zn", 0.4081, 0.0032, 0.7734], ["Sr", 0.7878, 0.3809, 0.3699], ["O", 0.8707, 0.7826, 0.2438], ["Sr", 0.9426, 0.2044, 0.2464], ["Sr", 0.8579, 0.7206, 0.3385], ["Sr", 0.7526, 0.5955, 0.4659], ["Zn", 0.1776, 0.4983, 0.5521], ["O", 0.7072, 0.0174, 0.2324], ["Zn", 0.6199, 0.0306, 0.4967], ["O", 0.5901, 0.1712, 0.7631], ["O", 0.2878, 0.9899, 0.4107], ["Sr", 0.5197, 0.6194, 0.375], ["Sr", 0.8776, 0.1729, 0.5741], ["Zn", 0.7482, 0.5076, 0.6496], ["O", 0.5151, 0.2199, 0.3524], ["O", 0.9362, 0.5778, 0.6657], ["Zn", 0.1636, 0.9401, 0.768], ["O", 0.863, 0.8273, 0.5208], ["Sr", 0.4721, 0.2399, 0.4416], ["Zn", 0.6704, 0.0677, 0.7791], ["Sr", 0.1713, 0.3954, 0.366], ["O", 0.1771, 0.333, 0.5784], ["O", 0.8465, 0.3517, 0.244], ["O", 0.2613, 0.312, 0.7094], ["O", 0.5957, 0.7836, 0.311], ["O", 0.9551, 0.0743, 0.8457], ["O", 0.7881, 0.0175, 0.7527], ["O", 0.3861, 0.6107, 0.6788], ["O", 0.4249, 0.8437, 0.7717], ["O", 0.1079, 0.647, 0.2238], ["Sr", 0.1712, 0.1027, 0.6635], ["Sr", 0.1313, 0.2743, 0.4851], ["O", 0.3892, 0.2126, 0.6104], ["O", 0.1066, 0.7487, 0.7589], ["Sr", 0.0743, 0.9244, 0.4605], ["O", 0.5747, 0.6774, 0.4634], ["O", 0.1509, 0.0811, 0.531], ["O", 0.0855, 0.8642, 0.6188], ["Zn", 0.9829, 0.9591, 0.274], ["Sr", 0.4632, 0.4572, 0.6419], ["O", 0.6613, 0.9204, 0.6581], ["O", 0.9364, 0.0137, 0.6263], ["O", 0.7806, 0.5386, 0.7885], ["O", 0.6683, 0.9337, 0.5474], ["Sr", 0.1539, 0.7661, 0.3592], ["Sr", 0.6846, 0.6182, 0.8528], ["O", 0.2031, 0.3361, 0.8353], ["O", 0.3003, 0.0564, 0.8147], ["O", 0.1125, 0.1659, 0.41], ["O", 0.7988, 0.5116, 0.8947], ["Zn", 0.0143, 0.4877, 0.2763], ["Sr", 0.485, 0.9907, 0.3663], ["Sr", 0.6708, 0.791, 0.2262], ["Zn", 0.3892, 0.6997, 0.6135], ["Zn", 0.5902, 0.975, 0.6037], ["O", 0.1229, 0.1331, 0.2381], ["O", 0.9029, 0.0374, 0.3137], ["O", 0.7012, 0.6643, 0.6856], ["Zn", 0.3275, 0.4939, 0.7376], ["Sr", 0.418, 0.2671, 0.7627], ["O", 0.4958, 0.8922, 0.4468], ["Zn", 0.3856, 0.4634, 0.8363], ["Zn", 0.4011, 0.7018, 0.4519], ["Sr", 0.2445, 0.1247, 0.3496], ["O", 0.4864, 0.6263, 0.5792], ["O", 0.2999, 0.6418, 0.3858], ["Zn", 0.2384, 0.689, 0.7781], ["O", 0.4354, 0.5976, 0.2166], ["O", 0.0216, 0.9789, 0.7507], ["O", 0.6742, 0.171, 0.5997], ["O", 0.6013, 0.418, 0.261], ["O", 0.2771, 0.5394, 0.4889], ["O", 0.4149, 0.3586, 0.5055], ["O", 0.8175, 0.1348, 0.4825], ["O", 0.0929, 0.9096, 0.3149], ["Sr", 0.3448, 0.6722, 0.2866], ["Sr", 0.1989, 0.8886, 0.2417], ["O", 0.4705, 0.6006, 0.8876], ["Zn", 0.0046, 0.9484, 0.572], ["O", 0.7303, 0.5373, 0.5825], ["O", 0.1399, 0.4278, 0.2824], ["Sr", 0.4698, 0.8063, 0.8565], ["O", 0.987, 0.429, 0.527], ["Sr", 0.1406, 0.4199, 0.658], ["Sr", 0.5333, 0.1503, 0.6699], ["Sr", 0.0942, 0.5903, 0.4571], ["O", 0.3659, 0.1315, 0.2237], ["Sr", 0.6114, 0.1884, 0.2633], ["O", 0.3389, 0.8709, 0.2987], ["O", 0.7167, 0.3664, 0.4641], ["Sr", 0.7063, 0.3054, 0.844], ["O", 0.2199, 0.6453, 0.8489], ["Sr", 0.0311, 0.2224, 0.7675], ["O", 0.6407, 0.0564, 0.8533], ["Zn", 0.6993, 0.8299, 0.5014], ["Sr", 0.8261, 0.551, 0.2309], ["O", 0.6024, 0.3841, 0.694], ["Sr", 0.9899, 0.6315, 0.5774], ["Zn", 0.1227, 0.4543, 0.833], ["O", 0.495, 0.3606, 0.8515], ["O", 0.7136, 0.1296, 0.3387], ["Zn", 0.4453, 0.5387, 0.5168], ["Zn", 0.7091, 0.9792, 0.3031], ["Sr", 0.8946, 0.4312, 0.7346], ["Zn", 0.2924, 0.2504, 0.5602], ["Sr", 0.6099, 0.305, 0.5515], ["Zn", 0.8706, 0.927, 0.794], ["O", 0.9453, 0.5788, 0.3152], ["Zn", 0.6629, 0.5407, 0.7402], ["O", 0.4935, 0.5336, 0.7754], ["Sr", 0.2181, 0.775, 0.6751], ["Zn", 0.7814, 0.0235, 0.8596], ["O", 0.973, 0.3644, 0.413], ["Sr", 0.2988, 0.9747, 0.5678], ["Zn", 0.5479, 0.3949, 0.33], ["Sr", 0.0017, 0.6485, 0.8406], ["O", 0.4048, 0.8828, 0.6213], ["O", 0.3732, 0.396, 0.3339], ["O", 0.9627, 0.704, 0.4194], ["O", 0.1875, 0.6117, 0.6055], ["O", 0.9283, 0.2518, 0.6886], ["Zn", 0.3448, 0.9215, 0.4669], ["Zn", 0.8299, 0.0622, 0.6796], ["O", 0.6678, 0.5284, 0.3791], ["Zn", 0.855, 0.3186, 0.4744], ["Sr", 0.7181, 0.7777, 0.6051], ["Sr", 0.8756, 0.1147, 0.3956], ["Sr", 0.9403, 0.7807, 0.6963], ["O", 0.1641, 0.5054, 0.7505], ["O", 0.3082, 0.0234, 0.7122], ["O", 0.4812, 0.086, 0.5037], ["O", 0.7024, 0.8289, 0.8309], ["Sr", 0.5805, 0.7775, 0.7279], ["O", 0.934, 0.3792, 0.8191], ["O", 0.1828, 0.8041, 0.5036], ["O", 0.0009, 0.8474, 0.8745], ["Sr", 0.3676, 0.365, 0.246], ["H", 0.3801, 0.5904, 0.1889], ["H", 0.1865, 0.1181, 0.2196], ["H", 0.1285, 0.6035, 0.1978], ["H", 0.4119, 0.1582, 0.1926], ["H", 0.4103, 0.5608, 0.915], ["H", 0.4769, 0.3273, 0.8847], ["H", 0.8325, 0.5271, 0.9276], ["H", 0.9347, 0.8694, 0.8862]]}, "definitions": "The barrier for holes is the channel's valence edge less the insulator's, and that for electrons is the insulator's conduction edge less the channel's. By our own rule, the glass's valence edge passes over one filled level for every 20 anions, which in oxides usually puts it 0.2 to 0.7 eV under the highest, and with nitrogen can put it further. Its conduction edge passes over up to as many empty levels that are spread over fewer than ten atoms.", "notes_on_the_results": {"why_null": "Most of this design's stacks have no gap, so charge can cross their interfaces and pin the line-up. The mean barriers are left null, as are those of each stack with no gap."}, "run_times": ["r²SCAN and HSE06 on the channel in our DFT code, 2 runs (3 to 12 atoms): 10 to 58 s each on 16 vCPUs (AMD EPYC).", "melt, quench and vibrations of the glass with PET-MAD, 6 runs (114 atoms): 1,550 to 1,658 s each on 4 vCPUs (AMD EPYC).", "r²SCAN relaxation of the glass in our DFT code, 6 runs (114 atoms): 339 to 932 s each on 16 vCPUs (AMD EPYC).", "levels of the glass in our DFT code, once with HSE06 and twice with dielectric-dependent PBE0, 6 runs (114 atoms): 404 to 827 s each on 16 vCPUs (AMD EPYC, Intel Xeon).", "melt and quench of the film with PET-MAD, 16 runs (146 atoms): 1,194 to 2,770 s each on 4 vCPUs (AMD EPYC, Intel Xeon).", "relaxation of the sheet on the film with PET-MAD and D3, 16 runs (182 atoms): 185 to 622 s each on 4 vCPUs (AMD EPYC, Intel Xeon).", "r²SCAN+rVV10 relaxation of the stack in our DFT code, 16 runs (182 atoms): 108 to 421 s each on 16 vCPUs (AMD EPYC, Intel Xeon)."]}